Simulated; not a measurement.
{"material": "amorphous SiO₂/largely crystalline HfO₂ with an oxide layer of 75% Sr and 25% Eu", "family": "dipole layers between amorphous silica and largely crystalline hafnia", "design": {"dopant": "Eu", "codopant": "Sr", "share": 75}, "added_cations_1e14_per_cm2": {"Eu": 1.81, "Sr": 5.44}, "method": "Learned potentials made this structure. NEP89 quenched the two films, and PET-MAD relaxed them, and then, with every mass set to 25 u, melted the middle of the stack at 5000 K, held it at 3200 K for 4.5 ps, cooled it to 1400 K in 9 ps and then to 100 K, and relaxed it. r²SCAN in VASP at 420 eV (PAW, Γ point, dipole correction) then relaxed it for up to 12 steps, towards 0.12 eV/Å. Atoms tagged 0 stayed where the potentials put them, and those tagged 2 moved as one body. A threshold shift is the vacuum step of a blank, which is the same stack with a layer of HfO₂, less this stack's. The learned potential is poor for open 4f shells, so it melted Y in place of Eu, and only the DFT relaxation tells the two apart. There Eu is trivalent, with its 4f electrons held in the core, so their levels are left out of the gap. Our DFT code has no PAW file of Eu, Gd or Yb with 4f in the core, so VASP calculated these cells. The undoped ones are our DFT code's.", "check_against_measurements": "This method missed its check: for six elements, differences between mean shifts were 0.32 V off, where 0.25 was allowed and predicting no change gives 0.44. That supports a large change's direction, and not its size. The other quantities are unchecked. No measured shift was compared for Eu. Measured with Sr alone, in other stacks: the most negative of five caps of unknown dose (Kirsch et al., Applied Physics Letters, 2008), whose shifts were 0.25 to 0.6 V in size (Sivasubramani et al., VLSI Symposium 2007).", "limits": "There is no silicon channel, gate metal or fixed charge, and the layer was put at the interface by hand. The potentials have no explicit long-range electrostatics. PET-MAD's energies favour large dipoles more than r²SCAN's do, so it probably exaggerates differences between layers. The slab's free faces can set its gap. The melt's height is fixed by an assumed volume for each oxide, which the added thickness mostly repeats.", "note": "This is one small glass. Its step scatters from glass to glass by 0.6 to 1.2 V, depending on the layer, so only the mean of many is a prediction. A state's shares are of its weight inside VASP's PAW spheres, and another division would give other shares.", "zero_of_the_shifts": "The blank only adds HfO₂ to HfO₂, which should shift nothing, yet its vacuum step lies 0.26 ± 0.05 V from that of the stack with no layer, for an unknown cause. So the zero of these shifts is unsure by about that much, and those from the blank were mostly more negative than the measured ones.", "threshold_shift_of_all_cells_V": {"mean": -1.008, "standard_error": 0.083, "cells": 128, "mean_from_the_stack_with_no_layer": -0.743}, "r2SCAN": {"vacuum_step_hafnia_less_silica_eV": -0.235, "slab_gap_eV": 3.801, "highest_filled_state_shares": {"O": 0.95, "Si": 0.0, "Hf": 0.05, "Sr": 0.0, "Eu": 0.0}, "lowest_empty_state_shares": {"O": 0.47, "Si": 0.23, "Hf": 0.05, "Sr": 0.09, "Eu": 0.15}, "threshold_shift_V": -1.357, "largest_force_left_eV_per_angstrom": 0.424, "dopants": {"Eu": {"effective_coordination_number": 4.4, "oxygen_bond_angstrom": 2.266, "share_of_its_oxygens_on_Si": 0.33, "share_of_its_oxygens_on_Hf": 0.89}, "Sr": {"effective_coordination_number": 5.18, "oxygen_bond_angstrom": 2.525, "share_of_its_oxygens_on_Si": 0.68, "share_of_its_oxygens_on_Hf": 0.41}}, "Si_O_Si_bridges": 42, "oxygens_on_one_Si": 12, "O_O_bonds": 0}, "structure_from_the_learned_potentials": {"cell_angstrom": [10.5, 10.5, 29.0], "elements": "O O O Si O Si O Si O O O Si Si O Si O Si O O Si O O O Si Si O O O Si Si O Si O Si O Si O Si O Si O O Si O Si O O O O Si O O O O O O O O O O Si O Si O Si O O O O O Si O O O O O Hf O Hf Hf Hf Hf O O O O Hf O O Hf O O Hf O O Hf O O Hf O O O Hf O O O O Hf O Hf Hf O O O Hf O Hf O Hf O Hf O O Hf O O O O O O O O O O Hf Hf O Hf O Hf O O Hf O Sr Sr O O O O Eu Sr O Sr Sr Eu O Sr O O O", "tags": "00010110010111000001011011011100011010101001101101001010110000110101000111112111221121212222221222112111212122122211121211122221211211212212211211111111111111111", "positions_angstrom": [[5.747, 2.725, 7.563], [1.735, 3.892, 5.594], [0.318, 4.396, 7.741], [6.503, 2.735, 9.004], [6.294, 5.914, 7.423], [4.842, 4.989, 13.379], [1.28, 4.109, 10.404], [0.259, 4.372, 6.113], [9.318, 0.576, 5.333], [7.966, 5.518, 12.126], [5.131, 6.697, 5.327], [9.606, 9.069, 11.023], [0.519, 5.048, 9.194], [1.594, 1.307, 11.565], [8.843, 1.992, 5.993], [10.344, 5.91, 5.71], [7.461, 5.685, 8.525], [9.013, 8.357, 5.972], [1.593, 8.544, 7.697], [6.914, 10.361, 10.287], [6.5, 4.325, 5.372], [5.684, 9.285, 9.76], [9.863, 10.364, 12.032], [5.953, 2.95, 5.974], [1.571, 8.067, 9.234], [6.56, 7.785, 12.214], [3.918, 0.04, 8.559], [9.653, 4.982, 10.107], [9.211, 6.371, 12.824], [4.333, 8.993, 8.906], [9.634, 3.344, 5.503], [9.035, 6.769, 6.174], [1.346, 0.962, 8.365], [10.4, 4.215, 11.381], [2.654, 8.791, 15.605], [6.416, 5.857, 5.794], [0.437, 8.822, 10.098], [2.049, 9.017, 6.214], [7.078, 1.175, 9.252], [10.226, 0.905, 8.396], [6.99, 6.445, 9.879], [4.352, 7.884, 7.666], [3.193, 3.701, 6.322], [1.28, 6.467, 9.196], [6.695, 6.381, 11.486], [0.735, 9.336, 5.357], [3.086, 8.39, 9.865], [5.368, 5.469, 11.846], [9.304, 1.963, 7.562], [3.342, 10.299, 15.299], [8.743, 6.346, 7.747], [9.842, 10.011, 7.669], [10.442, 5.263, 12.612], [4.4, 3.028, 5.409], [8.267, 9.395, 10.172], [3.531, 5.275, 6.803], [5.586, 3.001, 10.28], [6.113, 4.266, 14.125], [7.236, 1.981, 5.658], [2.794, 10.474, 6.322], [9.833, 9.723, 6.069], [7.792, 6.409, 5.219], [0.054, 1.24, 11.401], [4.243, 6.326, 14.108], [3.943, 6.858, 6.43], [9.877, 1.199, 9.917], [7.516, 4.09, 8.842], [9.478, 7.739, 11.942], [2.828, 7.73, 5.616], [3.059, 2.506, 7.444], [2.815, 0.906, 7.674], [6.716, 0.383, 11.788], [4.504, 7.971, 17.884], [0.264, 5.148, 19.112], [9.225, 3.74, 16.388], [10.471, 0.384, 17.624], [0.4, 5.615, 23.35], [0.438, 2.794, 18.197], [9.102, 3.994, 18.371], [0.452, 1.373, 19.652], [2.15, 8.28, 22.246], [7.398, 5.616, 23.35], [1.999, 3.848, 16.369], [9.087, 0.282, 19.901], [7.4, 6.868, 21.767], [7.388, 8.303, 18.104], [9.149, 8.279, 22.249], [5.575, 2.722, 20.19], [7.397, 4.144, 21.963], [5.646, 3.028, 22.253], [0.398, 9.394, 21.963], [9.147, 4.468, 23.778], [7.4, 0.364, 23.356], [7.397, 1.617, 21.775], [8.862, 6.793, 14.297], [0.399, 0.363, 23.357], [5.653, 9.716, 23.778], [2.149, 4.466, 23.78], [2.041, 4.229, 18.375], [9.825, 9.796, 15.147], [7.401, 9.397, 21.959], [9.252, 7.985, 19.992], [7.337, 7.019, 19.641], [3.816, 2.745, 18.127], [5.644, 1.66, 23.729], [7.514, 0.307, 17.767], [2.147, 6.908, 23.718], [0.618, 7.091, 19.29], [5.648, 6.911, 23.72], [3.897, 5.616, 23.349], [5.35, 4.12, 18.607], [3.895, 4.142, 21.96], [9.147, 9.715, 23.781], [9.15, 1.658, 23.729], [0.769, 9.574, 16.283], [5.435, 0.35, 19.219], [5.802, 9.5, 17.348], [2.146, 1.656, 23.731], [8.987, 9.538, 18.388], [5.646, 4.47, 23.775], [3.773, 1.397, 19.662], [3.594, 4.982, 19.422], [4.411, 0.274, 16.437], [2.146, 3.025, 22.255], [0.398, 6.867, 21.765], [3.899, 6.868, 21.765], [2.151, 9.714, 23.776], [5.046, 5.017, 16.823], [9.151, 6.909, 23.722], [7.159, 3.089, 18.246], [3.912, 10.439, 13.832], [0.398, 1.616, 21.773], [2.12, 0.312, 19.467], [2.059, 2.83, 20.136], [9.147, 3.028, 22.254], [4.011, 6.969, 19.608], [3.896, 1.617, 21.773], [5.651, 8.28, 22.246], [9.065, 2.807, 20.068], [3.901, 0.363, 23.356], [3.903, 9.396, 21.962], [5.847, 5.703, 19.678], [7.223, 1.479, 19.527], [0.399, 4.143, 21.963], [7.434, 5.575, 15.824], [7.035, 2.884, 12.223], [3.77, 3.793, 13.203], [2.229, 7.909, 20.126], [0.049, 8.251, 17.701], [8.167, 5.724, 18.324], [3.702, 6.776, 16.252], [7.817, 9.146, 13.953], [6.111, 8.655, 15.624], [4.11, 2.847, 15.583], [3.328, 2.782, 11.123], [0.411, 2.415, 16.109], [2.199, 6.385, 17.926], [4.332, 8.478, 12.637], [5.652, 8.122, 20.208], [9.86, 2.751, 11.92], [1.968, 0.736, 15.602]]}, "structure_after_r2SCAN": {"cell_angstrom": [10.5, 10.5, 29.0], "elements": "O O O Si O Si O Si O O O Si Si O Si O Si O O Si O O O Si Si O O O Si Si O Si O Si O Si O Si O Si O O Si O Si O O O O Si O O O O O O O O O O Si O Si O Si O O O O O Si O O O O O Hf O Hf Hf Hf Hf O O O O Hf O O Hf O O Hf O O Hf O O Hf O O O Hf O O O O Hf O Hf Hf O O O Hf O Hf O Hf O Hf O O Hf O O O O O O O O O O Hf Hf O Hf O Hf O O Hf O Sr Sr O O O O Eu Sr O Sr Sr Eu O Sr O O O", "tags": "00010110010111000001011011011100011010101001101101001010110000110101000111112111221121212222221222112111212122122211121211122221211211212212211211111111111111111", "positions_angstrom": [[5.747, 2.725, 7.563], [1.735, 3.892, 5.594], [0.318, 4.396, 7.741], [6.483, 2.749, 9.018], [6.294, 5.914, 7.423], [4.581, 5.429, 13.001], [1.22, 4.051, 10.412], [0.259, 4.372, 6.113], [9.318, 0.576, 5.333], [7.866, 5.596, 12.133], [5.131, 6.697, 5.327], [9.59, 9.037, 10.879], [0.505, 5.027, 9.211], [1.446, 1.316, 11.725], [8.843, 1.992, 5.993], [10.344, 5.91, 5.71], [7.461, 5.685, 8.525], [9.013, 8.357, 5.972], [1.593, 8.544, 7.697], [6.91, 10.36, 10.215], [6.5, 4.325, 5.372], [5.68, 9.295, 9.729], [9.755, 10.297, 11.953], [5.953, 2.95, 5.974], [1.58, 8.06, 9.23], [6.67, 7.922, 12.158], [3.918, 0.04, 8.559], [9.62, 4.982, 10.11], [9.179, 6.433, 12.727], [4.318, 8.984, 8.906], [9.634, 3.344, 5.503], [9.035, 6.769, 6.174], [1.346, 0.962, 8.365], [10.338, 4.178, 11.374], [2.512, 9.646, 14.951], [6.416, 5.857, 5.794], [0.462, 8.917, 10.012], [2.049, 9.017, 6.214], [7.062, 1.187, 9.22], [10.226, 0.905, 8.396], [7.091, 6.552, 9.82], [4.352, 7.884, 7.666], [3.193, 3.701, 6.322], [1.229, 6.469, 9.227], [6.679, 6.538, 11.391], [0.735, 9.336, 5.357], [3.08, 8.386, 9.841], [5.273, 5.733, 11.519], [9.304, 1.963, 7.562], [3.17, 11.171, 14.788], [8.743, 6.346, 7.747], [9.842, 10.011, 7.669], [10.321, 5.187, 12.659], [4.4, 3.028, 5.409], [8.255, 9.405, 10.047], [3.531, 5.275, 6.803], [5.57, 2.998, 10.303], [5.758, 4.562, 13.798], [7.236, 1.981, 5.658], [2.794, 10.474, 6.322], [9.833, 9.723, 6.069], [7.792, 6.409, 5.219], [-0.067, 1.218, 11.427], [4.217, 6.867, 13.69], [3.943, 6.858, 6.43], [9.862, 1.216, 9.906], [7.516, 4.09, 8.842], [9.539, 7.626, 11.659], [2.828, 7.73, 5.616], [3.059, 2.506, 7.444], [2.815, 0.906, 7.674], [6.676, 0.36, 11.729], [4.31, 8.637, 17.237], [-0.012, 5.93, 18.575], [8.94, 4.471, 15.819], [10.271, 1.185, 17.18], [0.186, 6.37, 22.764], [0.26, 3.61, 17.561], [8.89, 4.743, 17.811], [0.226, 2.17, 19.055], [1.937, 9.035, 21.659], [7.184, 6.371, 22.764], [1.881, 4.933, 15.876], [8.846, 1.041, 19.349], [7.186, 7.624, 21.18], [7.214, 9.032, 17.471], [8.935, 9.034, 21.662], [5.366, 3.446, 19.626], [7.183, 4.9, 21.376], [5.432, 3.784, 21.666], [0.184, 10.15, 21.376], [8.933, 5.223, 23.191], [7.186, 1.119, 22.77], [7.183, 2.373, 21.188], [8.91, 7.101, 14.125], [0.185, 1.118, 22.77], [5.439, 10.472, 23.191], [1.935, 5.221, 23.194], [1.8, 5.035, 17.931], [9.72, 10.531, 14.807], [7.188, 10.152, 21.373], [8.999, 8.758, 19.426], [7.102, 7.796, 19.059], [3.57, 3.539, 17.648], [5.43, 2.416, 23.142], [7.296, 1.038, 17.221], [1.933, 7.664, 23.132], [0.383, 7.867, 18.84], [5.435, 7.666, 23.134], [3.684, 6.371, 22.762], [5.13, 4.884, 18.156], [3.681, 4.898, 21.374], [8.933, 10.47, 23.194], [8.936, 2.414, 23.142], [0.694, 10.437, 15.902], [5.209, 1.105, 18.618], [5.595, 10.208, 16.813], [1.932, 2.411, 23.145], [8.796, 10.309, 17.837], [5.432, 5.225, 23.188], [3.557, 2.14, 19.109], [3.387, 5.754, 18.937], [4.202, 1.017, 16.0], [1.933, 3.781, 21.669], [0.184, 7.623, 21.179], [3.685, 7.624, 21.178], [1.937, 10.469, 23.189], [4.805, 5.725, 16.358], [8.937, 7.664, 23.136], [6.932, 3.839, 17.694], [3.844, 11.562, 13.383], [0.184, 2.371, 21.187], [1.904, 1.095, 18.896], [1.811, 3.597, 19.569], [8.933, 3.783, 21.668], [3.775, 7.749, 19.043], [3.682, 2.372, 21.187], [5.438, 9.035, 21.66], [8.884, 3.553, 19.466], [3.687, 1.118, 22.769], [3.689, 10.151, 21.375], [5.609, 6.5, 19.147], [7.006, 2.21, 18.952], [0.185, 4.898, 21.377], [7.062, 6.082, 15.349], [6.912, 3.007, 12.297], [3.318, 4.424, 12.915], [2.021, 8.72, 19.584], [-0.062, 9.073, 17.241], [7.896, 6.43, 17.791], [3.261, 7.299, 15.742], [7.979, 9.428, 13.743], [5.904, 9.547, 14.984], [3.931, 3.519, 15.263], [3.324, 2.617, 11.376], [0.315, 3.47, 15.388], [1.951, 7.17, 17.573], [4.736, 9.224, 12.81], [5.436, 8.917, 19.592], [9.722, 2.736, 11.912], [1.822, 1.617, 15.146]]}, "run_times": ["melt and quench of 2 cells with the learned potential PET-MAD, 64 runs (161 atoms): 1,931 to 5,747 s each on 4 vCPUs (AMD EPYC, Intel Xeon).", "r²SCAN relaxation in VASP, 128 runs (161 atoms): 1,063 to 5,224 s each on 16 vCPUs (AMD EPYC, Intel Xeon).", "HSE06 single point in VASP, 4 runs (161 atoms): 1,303 to 2,457 s each on 16 vCPUs (AMD EPYC, Intel Xeon)."]}